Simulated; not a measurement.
{"formula": "TiBr2", "space_group": "P-3m1", "property": "formation and cohesive energy", "units": {"formation energy": "eV per atom", "cohesive energy": "eV per atom"}, "notes": ["The measured volume is a single paper's, mostly at room temperature, and other papers' can differ from it by 1 or 2%.", "These energies are for 0 K, without zero-point motion, and without spin–orbit coupling unless their method names it.", "The starting structure is a calculated one from the Materials Project, with 3 atoms in the primitive cell.", "The ground states with a U are in r²SCAN+U+rVV10 (U = 1.4 eV on Ti).", "Each ground state has the lowest of a few collinear magnetic orders, which needn't be the real crystal's.", "A method without structure_from relaxed the crystal itself. Its time sums all of its runs on this crystal, with any search of magnetic orders. A method with structure_from starts from that ground state, whose runs its time leaves out, and so does one with relaxed_again_from, which then relaxes the crystal by its own method. Runs on elements and free atoms, which many crystals share, are mostly left out too. Machines differ, so like runs' times can differ severalfold. K-points are counted before symmetry."], "notes_on_several_methods": [{"methods": ["LDA", "PBE", "PBEsol", "optB86b-vdW", "optB88-vdW", "PBE+D3", "rev-vdW-DF2", "rVV10", "vdW-DF-cx", "vdW-DF3-opt2"], "note": "The ground state's runs didn't search the filling of the open d or f shell, so a state of lower energy, perhaps with a gap, may have been missed."}], "caution": "Some of these results are doubtful; see the notes after them.", "calculated": {"the local density approximation": [{"method": "LDA", "program": "our DFT code", "notes": ["Its PAW files were made for PBE, and in tests two programs' LDA formation energies typically differed by 0.01 eV per atom, and by 0.02 in oxides."], "values": {"formation energy": -1.13}, "volume_above_measured_percent": -12.8, "magnetic_order": "ferromagnetic, undecided", "vCPU_hours": 0.29, "longest_run": "Our DFT code, LDA relaxation (3 atoms, 4,000 k-points, spin-polarised, 5 steps): 20 s on 16 vCPUs (Intel Xeon)"}], "GGAs": [{"method": "AM05", "program": "VASP 6.6.1", "caution": "Some of these results are doubtful; see the notes after them.", "values": {"formation energy": -1.047}, "volume_above_measured_percent": 43.9, "magnetic_order": "none"}, {"method": "BLYP", "program": "our DFT code", "caution": "Some of these results are doubtful; see the notes after them.", "values": {"formation energy": -1.143}, "volume_above_measured_percent": 121.2, "magnetic_order": "antiferromagnetic, undecided", "vCPU_hours": 0.79, "longest_run": "Our DFT code, BLYP relaxation, unconverged (3 atoms, 576 k-points, spin-polarised, 30 steps): 52 s on 4 vCPUs (AMD EPYC)"}, {"method": "PBE", "program": "VASP 6.6.1", "values": {"formation energy": -1.087}, "volume_above_measured_percent": 18.2, "magnetic_order": "antiferromagnetic, undecided"}, {"method": "PBE", "program": "our DFT code", "values": {"formation energy": -1.088}, "volume_above_measured_percent": 18.3, "magnetic_order": "antiferromagnetic, undecided", "vCPU_hours": 1.5, "longest_run": "Our DFT code, PBE relaxation (6 atoms, 1,800 k-points, spin-polarised, 9 steps): 66 s on 16 vCPUs (Intel Xeon)"}, {"method": "PBEsol", "program": "our DFT code", "caution": "Some of these results are doubtful; see the notes after them.", "values": {"formation energy": -1.096}, "volume_above_measured_percent": -4.2, "magnetic_order": "antiferromagnetic", "vCPU_hours": 0.73, "longest_run": "Our DFT code, PBEsol relaxation (6 atoms, 1,800 k-points, spin-polarised, 7 steps): 77 s on 16 vCPUs (Intel Xeon)"}, {"method": "revPBE", "program": "our DFT code", "caution": "Some of these results are doubtful; see the notes after them.", "values": {"formation energy": -1.067}, "volume_above_measured_percent": 46.2, "magnetic_order": "antiferromagnetic, undecided", "vCPU_hours": 0.6, "longest_run": "Our DFT code, revPBE relaxation (3 atoms, 576 k-points, spin-polarised, 16 steps): 21 s on 4 vCPUs (AMD EPYC)"}, {"method": "RPBE", "program": "our DFT code", "caution": "Some of these results are doubtful; see the notes after them.", "values": {"formation energy": -1.054}, "volume_above_measured_percent": 37.7, "magnetic_order": "antiferromagnetic", "vCPU_hours": 0.38, "longest_run": "Our DFT code, RPBE relaxation (3 atoms, 576 k-points, spin-polarised, 11 steps): 16 s on 4 vCPUs (Intel Xeon)"}], "GGAs with dispersion forces": [{"method": "BEEF-vdW", "program": "VASP 6.6.1", "values": {"formation energy": -1.104}, "volume_above_measured_percent": 16.1, "magnetic_order": "antiferromagnetic, undecided"}, {"method": "optB86b-vdW", "program": "VASP 6.6.1", "values": {"formation energy": -1.11}, "volume_above_measured_percent": -1.4, "magnetic_order": "antiferromagnetic"}, {"method": "optB88-vdW", "program": "VASP 6.6.1", "values": {"formation energy": -1.148}, "volume_above_measured_percent": 1.4, "magnetic_order": "antiferromagnetic, undecided"}, {"method": "PBE+D3", "program": "our DFT code", "values": {"formation energy": -1.06}, "volume_above_measured_percent": -3.1, "magnetic_order": "antiferromagnetic", "vCPU_hours": 1.5, "longest_run": "Our DFT code, PBE+D3 relaxation (12 atoms, 1,000 k-points, spin-polarised, 2 steps): 55 s on 16 vCPUs (AMD EPYC)"}, {"method": "rev-vdW-DF2", "program": "VASP 6.6.1", "values": {"formation energy": -1.107}, "volume_above_measured_percent": -1.2, "magnetic_order": "antiferromagnetic"}, {"method": "revPBE+D3", "program": "our DFT code", "values": {"formation energy": -1.118}, "volume_above_measured_percent": -10.0, "magnetic_order": "none", "vCPU_hours": 1.1, "longest_run": "Our DFT code, revPBE+D3 relaxation (12 atoms, 150 k-points, spin-polarised, 14 steps): 64 s on 16 vCPUs (Intel Xeon)", "notes_on_the_results": {"notes": ["Its relaxed structure has space group C2/m."]}}, {"method": "rVV10", "program": "VASP 6.6.1", "values": {"formation energy": -1.067}, "volume_above_measured_percent": 2.9, "magnetic_order": "antiferromagnetic"}, {"method": "vdW-DF-cx", "program": "VASP 6.6.1", "values": {"formation energy": -1.108}, "volume_above_measured_percent": -3.4, "magnetic_order": "antiferromagnetic"}, {"method": "vdW-DF2", "program": "VASP 6.6.1", "values": {"formation energy": -1.157}, "volume_above_measured_percent": 16.7, "magnetic_order": "antiferromagnetic, undecided"}, {"method": "vdW-DF3-opt2", "program": "VASP 6.6.1", "values": {"formation energy": -1.108}, "volume_above_measured_percent": -3.1, "magnetic_order": "antiferromagnetic"}, {"method": "BEEF-vdW, with its ensemble's spread", "program": "VASP 6.6.1", "relaxed_again_from": "r²SCAN+U+rVV10", "magnetic_order_of_its_ground_state": "antiferromagnetic", "uncertainty_of_the_calculation": {"formation energy": 0.19}, "values": {"formation energy": -1.104}}], "meta-GGAs": [{"method": "LAK", "program": "VASP 6.6.1", "values": {"formation energy": -1.367}, "volume_above_measured_percent": 13.7, "magnetic_order": "antiferromagnetic", "notes_on_the_results": {"notes": ["Its formation energy is from ω-Ti (space group P6/mmm, ferrimagnetic in LAK, unlike the real metal; LAK puts this form 16 meV per atom lower than hcp Ti) and solid Br₂ (space group Cmce)."]}}, {"method": "MS2", "program": "VASP 6.6.1", "values": {"formation energy": -1.306}, "volume_above_measured_percent": 16.3, "magnetic_order": "antiferromagnetic, undecided"}, {"method": "revTPSS", "program": "VASP 6.6.1", "notes": ["In our tests this functional took one or more elements, which it isn't run on, to energies that seem too low by over 0.1 eV per atom. A compound could do the same."], "caution": "Some of these results are doubtful; see the notes after them.", "values": {"formation energy": -1.159}, "volume_above_measured_percent": 32.3, "magnetic_order": "antiferromagnetic, undecided"}, {"method": "r²SCAN", "program": "our DFT code", "values": {"formation energy": -1.376, "cohesive energy": 3.82}, "volume_above_measured_percent": 12.1, "magnetic_order": "antiferromagnetic, undecided", "vCPU_hours": 0.23, "longest_run": "Our DFT code, r²SCAN single point (12 atoms, 48 k-points, spin-polarised, light settings): 14 s on 4 vCPUs (Intel Xeon)", "notes_on_the_results": {"notes": ["Its formation energy is from ω-Ti (space group P6/mmm, lower in r²SCAN than its usual form) and solid Br₂ (space group Cmce)."]}}, {"method": "r²SCAN", "program": "VASP 6.6.1", "values": {"formation energy": -1.384, "cohesive energy": 3.82}, "volume_above_measured_percent": 12.2, "magnetic_order": "antiferromagnetic, undecided", "notes_on_the_results": {"notes": ["Its formation energy is from ω-Ti (space group P6/mmm, lower in r²SCAN than its usual form) and solid Br₂ (space group Cmce)."]}}, {"method": "r²SCAN+D3", "program": "our DFT code", "values": {"formation energy": -1.35}, "volume_above_measured_percent": 5.3, "magnetic_order": "antiferromagnetic, undecided", "vCPU_hours": 0.36, "longest_run": "Our DFT code, r²SCAN+D3 single point with band energies (6 atoms, 240 k-points, bands at 215 k-points, spin-polarised): 21 s on 16 vCPUs (Intel Xeon)"}, {"method": "r²SCAN+D4", "program": "our DFT code", "values": {"formation energy": -1.378}, "volume_above_measured_percent": 7.9, "magnetic_order": "antiferromagnetic, undecided", "vCPU_hours": 0.34, "longest_run": "Our DFT code, r²SCAN+D4 single point with band energies (6 atoms, 240 k-points, bands at 215 k-points, spin-polarised): 29 s on 16 vCPUs (Intel Xeon)"}, {"method": "r²SCAN+rVV10", "program": "our DFT code", "values": {"formation energy": -1.365, "cohesive energy": 3.99}, "volume_above_measured_percent": 5.2, "magnetic_order": "antiferromagnetic, undecided", "vCPU_hours": 0.46, "longest_run": "Our DFT code, r²SCAN+rVV10 relaxation (3 atoms, 576 k-points, spin-polarised, 9 steps): 23 s on 16 vCPUs (Intel Xeon)", "notes_on_the_results": {"notes": ["Its formation energy is from ω-Ti (space group P6/mmm, lower in r²SCAN+rVV10 than its usual form) and solid Br₂ (space group Cmce)."]}}, {"method": "SCAN", "program": "VASP 6.6.1", "values": {"formation energy": -1.358}, "volume_above_measured_percent": 11.0, "magnetic_order": "antiferromagnetic, undecided", "notes_on_the_results": {"notes": ["Its formation energy is from ω-Ti (space group P6/mmm, ferrimagnetic in SCAN, unlike the real metal; SCAN puts this form 27 meV per atom lower than hcp Ti) and solid Br₂ (space group Cmce)."]}}], "functionals with a Hubbard U": [{"method": "r²SCAN+U+rVV10", "program": "our DFT code", "is_fitted_to_such_measurements": true, "notes": ["The reference energies of O₂, F₂, Cl₂ and each metal with a U, and most values of U, were fitted to measured formation enthalpies, which may have included this crystal's."], "values": {"formation energy": -1.466}, "volume_above_measured_percent": 10.2, "magnetic_order": "antiferromagnetic", "vCPU_hours": 0.35, "longest_run": "Our DFT code, r²SCAN+U+rVV10 single point (12 atoms, 48 k-points, spin-polarised, light settings): 14 s on 16 vCPUs (Intel Xeon)"}], "hybrid functionals": [{"method": "HSE06", "program": "our DFT code", "values": {"formation energy": -1.501}, "volume_above_measured_percent": 26.1, "magnetic_order": "antiferromagnetic, undecided", "vCPU_hours": 1.7, "longest_run": "Our DFT code, HSE06 single point (6 atoms, 72 k-points, spin-polarised): 96 s on 16 vCPUs (AMD EPYC)", "notes_on_the_results": {"notes": ["Its formation energy is from ω-Ti (space group P6/mmm, ferrimagnetic in the lowest state that our search found in HSE06, unlike the real metal; HSE06 puts this form 38 meV per atom lower than hcp Ti) and solid Br₂ (space group Cmce)."]}}, {"method": "HSE06+D3", "program": "our DFT code", "values": {"formation energy": -1.418}, "volume_above_measured_percent": 2.4, "magnetic_order": "antiferromagnetic, undecided", "vCPU_hours": 1.5, "longest_run": "Our DFT code, HSE06+D3 single point (6 atoms, 72 k-points, spin-polarised): 69 s on 16 vCPUs (AMD EPYC)", "notes_on_the_results": {"notes": ["Its formation energy is from ω-Ti (space group P6/mmm, ferrimagnetic in the lowest state that our search found in HSE06+D3, unlike the real metal; HSE06+D3 puts this form 37 meV per atom lower than hcp Ti) and solid Br₂ (space group Cmce)."]}}, {"method": "HSEsol", "program": "our DFT code", "values": {"formation energy": -1.47}, "volume_above_measured_percent": 11.5, "magnetic_order": "antiferromagnetic, undecided", "vCPU_hours": 4.8, "longest_run": "Our DFT code, HSEsol relaxation (6 atoms, 72 k-points, spin-polarised, 6 steps): 7.1 min on 16 vCPUs (AMD EPYC)", "notes_on_the_results": {"notes": ["Its formation energy is from ω-Ti (space group P6/mmm, ferrimagnetic in the lowest state that our search found in HSEsol, unlike the real metal; HSEsol puts this form 27 meV per atom lower than hcp Ti) and solid Br₂ (space group Cmce)."]}}, {"method": "r²SCAN0", "program": "our DFT code", "values": {"formation energy": -1.731}, "volume_above_measured_percent": 16.1, "magnetic_order": "antiferromagnetic, undecided", "vCPU_hours": 2.8, "longest_run": "Our DFT code, r²SCAN0 single point (6 atoms, 72 k-points, spin-polarised): 87 s on 16 vCPUs (AMD EPYC)", "notes_on_the_results": {"notes": ["Its formation energy is from ω-Ti (space group P6/mmm, ferrimagnetic in the lowest state that our search found in r²SCAN0, unlike the real metal; r²SCAN0 puts this form 99 meV per atom lower than hcp Ti) and solid Br₂ (space group Cmce)."]}}], "the RPA": [{"method": "RPA", "program": "VASP 6.6.1", "structure_from": "r²SCAN+U+rVV10", "magnetic_order_of_its_ground_state": "antiferromagnetic", "qualified_as": {"formation energy": "from hcp Ti"}, "uncertainty_of_the_calculation": {"formation energy": 0.04, "cohesive energy": 0.21}, "notes": ["In our tests on six magnetic compounds with O, S or F and no f element, VASP's RPA missed the measured formation enthalpies by 0.05 eV per atom on average (r²SCAN by 0.08), and bound one of them markedly too weakly.", "The RPA's orbitals, r²SCAN's and not PBEsol's, were chosen here partly because they matched measured energies and volumes slightly better, in tests that may have included this crystal."], "values": {"formation energy": -1.28, "cohesive energy": 3.59}}]}, "without_a_value": [{"methods": ["r²SCAN in ABINIT", "r²SCAN-L in VASP"], "why": "It gave no result. The electrons settled in another state when the bands were calculated."}, {"methods": ["OFR2 in VASP"], "why": "It gave no result. The electrons did not reach self-consistency."}, {"methods": ["AFQMC on cohesion"], "why": "Our set-up doesn't run it: As it's set up here, AFQMC walks closed shells at one k-point, so it takes only an insulator without moments, and this crystal isn't one."}, {"methods": ["diffusion Monte Carlo on cohesion"], "why": "Our set-up doesn't run it: As it's set up here, diffusion Monte Carlo takes only an insulator without moments, and this crystal isn't one."}, {"methods": ["a look by learned potentials"], "why": "It gave no result. PET-MAD is left out, since it learned from calculations without spin. PET-OMATPES and PET-OMat gave no structure, since the crystal's parts lie further apart than they can feel. MACE-MPA-0 alone isn't relied on, since it can hold a gap open that is too wide. Given the above, the following numbers count as no result, and can be far off. They come from the learned potentials' own relaxations, and not from DFT's. PET-MAD gave a volume of 24.14 Å³ per atom, a formation energy of −1.186 eV per atom and a height of 104 meV per atom above the lowest mixture. PET-OMATPES, which ended with a gap too wide for it to feel across, gave a volume of 30.12 Å³ per atom, a formation energy of −1.351 eV per atom and a height of −3 meV per atom above the lowest mixture. PET-OMat, which ended with a gap too wide for it to feel across, gave a volume of 29.42 Å³ per atom, a formation energy of −1.073 eV per atom and a height of 53 meV per atom above the lowest mixture. MACE-MPA-0 gave a volume of 26.48 Å³ per atom, a formation energy of −1.068 eV per atom and a height of 50 meV per atom above the lowest mixture. In MACE-MPA-0, PET-MAD and PET-OMat, the lowest mixture is 70% Ti₇Br₁₆ (from the Materials Project, space group Pnnm) and 30% Ti₂Br₃ (from OQMD, space group C2/m), by atoms. In PET-OMATPES, it is 96% Ti₇Br₁₆ (from the Materials Project, space group Pnnm) and 4% elemental Ti (space group P6_3/mmc), by atoms."}], "notes_on_the_results": {"notes_on_several_methods": [{"methods": ["AM05", "BLYP", "PBEsol", "RPBE", "revTPSS"], "note": "Its relaxation moved far from the starting structure, so its bonding may differ from the real crystal's."}, {"methods": ["AM05", "BLYP", "revPBE", "RPBE"], "note": "Its layers, chains or molecules are all but unbound in this functional, so its volume probably depends on where the relaxation stopped."}, {"methods": ["PBE", "revPBE", "optB88-vdW", "rVV10"], "note": "Its relaxed structure has space group P2/c."}]}}